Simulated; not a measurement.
{"formula": "Ag3CuI4", "space_group": "I-42m", "property": "spin–orbit splittings at the band edges", "method": {"name": "r²SCAN with spin–orbit coupling", "program": "dft", "known_error": "In our tests on 11 semiconductors with no atom heavier than tellurium, r²SCAN's split-off energies were typically 5% under the measured ones (in Carrier and Wei, arXiv:cond-mat/0403409), while its gaps are usually too narrow, and its spin splittings have had only one test against measurement (Sakano et al., arXiv:1205.3005)."}, "notes": ["The bands, and so the gap, were made self-consistent with spin–orbit coupling, with no atom moved.", "The remaining notes are on the crystal's structure and ground state.", "r²SCAN binds monovalent Cu in halides too weakly against divalent Cu and the metal, by 0.3 to 0.5 eV for each Cu atom in our tests against measurement. So it makes the real CuCl, CuBr and CuI unstable, and halides with less Cu too stable.", "r²SCAN+rVV10 puts Cu's and Ag's filled d levels too high, so such a compound's gap is typically 1 to 2 eV too narrow, and can close.", "With spin–orbit coupling a gap in r²SCAN+rVV10 is usually too narrow, so it needn't be nearer the real one than the gap without."], "structure": {"cell": {"a": 6.388, "c": 12.708}, "sites": [["Ag", "2a", 0, 0, 0], ["Ag", "4d", 0, 0.5, 0.25], ["Cu", "2b", 0, 0, 0.5], ["I", "8i", 0.2344, 0.2344, 0.382]], "relaxed_in": "r²SCAN+rVV10", "starting_structure": "a calculated one from the Alexandria database"}, "values": {"r²SCAN_gap_without_the_coupling_eV": 1.57, "r²SCAN_gap_with_the_coupling_eV": 1.41, "valence_top_at": "Γ", "conduction_bottom_at": "Γ", "valence_split_off_energy_eV": 0.43, "valence_spin_splitting_meV": 0, "valence_spin_splitting_coefficient_α_eV_Å": 0.07, "conduction_spin_splitting_meV": 0, "conduction_spin_splitting_coefficient_α_eV_Å": "under 0.05"}, "ground_state": {"method": "r²SCAN+rVV10", "program": "dft", "energy_above_hull_meV_per_atom": 26, "magnetic_order": "none"}, "notes_on_the_results": {"notes": ["Without the coupling, the valence edge at Γ has three levels within 2.3 meV. With it, the second pair of levels there lies 4.1 meV lower than the first, and the third 429 meV lower. That fits one threefold level which the crystal field has split, with a split-off energy of 427 meV, though the levels' orbitals weren't examined.", "Without the coupling, the conduction edge isn't a threefold level that lies clear of the other bands, so it gets no split-off energy.", "Spins at the valence edge: the band's two branches lie within 1 meV of each other. Near Γ they part by 2αk, with a linear coefficient α of 0.07 eV Å across [0 0 1] and next to nothing along it. The two branches carry next to no spin. What they have is about 1% of a full spin, and its share on one axis, 50%, doesn't count.", "Spins at the conduction edge: the band's two branches lie within 1 meV of each other. Near Γ they have no splitting that is linear in k, or one with a coefficient under 0.05 eV Å."]}, "run_times": {"this_property": ["r²SCAN single point, 2 runs (8 atoms): 12 s (32 k-points) and 22 s (147 k-points) on 4 vCPUs (Intel Xeon).", "r²SCAN single point with band energies, 2 runs (8 atoms, 32 k-points): 7 s (bands at 3 k-points) and 24 s (bands at 39 k-points) on 4 vCPUs (Intel Xeon).", "r²SCAN+SOC single point with band energies (8 atoms, 32 k-points, with a search for the band edges over many further k-points): 59 s on 16 vCPUs (Intel Xeon).", "Together these used 20 vCPU-minutes."]}}